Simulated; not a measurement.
{"material": "amorphous Ga₀.₆Nb₀.₄O₁.₉ on GaN", "family": "amorphous insulators on GaN and silicon carbide", "design": {"channel": "GaN", "host": "Ga", "guest": "Nb", "share": 0.4, "nitrogen": 0}, "what": "one periodic stack of amorphous Ga₀.₆Nb₀.₄O₁.₉ and GaN(0001), with two interfaces", "formula": "Ga144Nb16H18N120O85", "method": "Quenched from the melt with the learned potential PET-MAD, and partly relaxed in r²SCAN with the channel's inner planes held. The barriers use this stack's line-up, HSE06 edges for the channel, and dielectric-dependent PBE0 edges for the vibrating glass. The channel is two mirrored halves, whose backs are capped with hydrogen and face each other across a gap.", "check_against_measurements": {"summary": "Barriers for holes were compared with 18 photoemission values from three groups, mostly of simple oxides on GaN. A change of insulator within one group's values was 0.63 eV off, against 1.03 eV for predicting no change, but among the metal oxides alone it was hardly better than predicting no change. Barriers for electrons failed the same check (1.6 eV off, no better than no change), and oxynitrides, the interface's own dipole and the other properties are unchecked.", "properties": {"barrier for holes": {"bar": "missed, with an error in a change of 0.63 eV, where 0.5 was allowed and predicting no change gives 1.03", "least_change_taken_as_resolved": "0.65 eV"}}, "failed": {"barrier for electrons": "an error in a change of 1.63 eV, against a bar of 0.50 and 1.60 for predicting no change"}}, "known_limit": "Against 12 measured cases on GaN and SiC, ten of this method's conduction edges were within about 0.8 eV, as often high as low. MgO's was about 3 eV too low, and that of an oxide of Al and Ti 1.5 eV too high. So a change in the barrier for electrons between insulators was no better than predicting none.", "caveats": ["By our own rule, a cell is partly crystallised if its cations' strongest Bragg peak is over half a perfect crystal's. Glassy ones have 0.15 to 0.4 of it, and some lie between.", "The hybrid's gaps of these glasses can miss those of real films by about 2 eV either way. Silica's is 9.9 eV against a measured 8.9 (Afanas'ev and Stesmans, 2000), and MgO's barriers on GaN are 2.3 eV for holes and 0.1 for electrons, against a measured 1.2 and 2.8 (Supardan and colleagues, 2019)."], "against_photoemission": "This very pair wasn't compared. In the check's Ga₂O₃ on GaN, the insulator's conduction edge over the channel's valence edge is 0.38 eV below one group's measured value, and the barrier for holes is within 0.1 eV of one group's measured value. This design may miss by another amount.", "quench_ps": 14.4, "partly_crystallised": false, "strongest_bragg_peak_of_the_cations": 0.251, "barriers_ev": {"electrons": 1.168, "holes": 1.353}, "r2scan_gap_at_one_k_point_ev": 2.348, "largest_force_left_ev_angstrom": 0.117, "structure_from_learned_potential": {"lattice_angstrom": [[9.567, 5.524, 0.0], [-9.567, 5.524, 0.0], [0.0, 0.0, 47.462]], "sites_fractional": [["Ga", 0.001, 0.5033, 0.5927], ["Ga", 0.1654, 0.8321, 0.5898], ["Ga", 0.0065, 0.009, 0.5906], ["Ga", 0.1614, 0.3326, 0.5882], ["Ga", 0.3328, 0.6654, 0.5903], ["Ga", 0.3372, 0.1707, 0.5886], ["Ga", 0.5016, 0.5024, 0.5899], ["Ga", 0.668, 0.8382, 0.5911], ["Ga", 0.4997, 0.9999, 0.5898], ["Ga", 0.6718, 0.3368, 0.5908], ["Ga", 0.8343, 0.674, 0.5946], ["Ga", 0.8306, 0.1676, 0.5914], ["N", 0.1676, 0.6668, 0.5773], ["N", 0.3326, 0.0001, 0.5771], ["N", 0.1714, 0.1701, 0.5762], ["N", 0.3329, 0.4993, 0.5773], ["N", 0.4994, 0.8323, 0.5775], ["N", 0.505, 0.3379, 0.5772], ["N", 0.667, 0.6705, 0.5782], ["N", 0.8359, 0.004, 0.5774], ["N", 0.6643, 0.1675, 0.5769], ["N", 0.836, 0.5082, 0.5789], ["N", 0.0011, 0.8374, 0.5782], ["N", 0.9938, 0.3355, 0.577], ["Ga", 0.1663, 0.666, 0.5364], ["Ga", 0.3331, 0.9995, 0.5361], ["Ga", 0.1668, 0.1664, 0.5356], ["Ga", 0.3336, 0.5, 0.5361], ["Ga", 0.5002, 0.833, 0.5363], ["Ga", 0.5013, 0.3342, 0.5361], ["Ga", 0.6677, 0.6676, 0.5369], ["Ga", 0.8337, 0.0008, 0.5366], ["Ga", 0.6667, 0.1671, 0.5362], ["Ga", 0.8343, 0.502, 0.5374], ["Ga", 0.9994, 0.8333, 0.537], ["Ga", 0.998, 0.3338, 0.5363], ["N", 0.0, 0.5, 0.523], ["N", 0.1667, 0.8333, 0.523], ["N", 0.0, 0.0, 0.523], ["N", 0.1667, 0.3333, 0.523], ["N", 0.3333, 0.6667, 0.523], ["N", 0.3333, 0.1667, 0.523], ["N", 0.5, 0.5, 0.523], ["N", 0.6667, 0.8333, 0.523], ["N", 0.5, 0.0, 0.523], ["N", 0.6667, 0.3333, 0.523], ["N", 0.8333, 0.6667, 0.523], ["N", 0.8333, 0.1667, 0.523], ["Ga", 0.0, 0.5, 0.4817], ["Ga", 0.1667, 0.8333, 0.4817], ["Ga", 0.0, 0.0, 0.4817], ["Ga", 0.1667, 0.3333, 0.4817], ["Ga", 0.3333, 0.6667, 0.4817], ["Ga", 0.3333, 0.1667, 0.4817], ["Ga", 0.5, 0.5, 0.4817], ["Ga", 0.6667, 0.8333, 0.4817], ["Ga", 0.5, 0.0, 0.4817], ["Ga", 0.6667, 0.3333, 0.4817], ["Ga", 0.8333, 0.6667, 0.4817], ["Ga", 0.8333, 0.1667, 0.4817], ["N", 0.1667, 0.6667, 0.4682], ["N", 0.3333, 1.0, 0.4682], ["N", 0.1667, 0.1667, 0.4682], ["N", 0.3333, 0.5, 0.4682], ["N", 0.5, 0.8333, 0.4682], ["N", 0.5, 0.3333, 0.4682], ["N", 0.6667, 0.6667, 0.4682], ["N", 0.8333, 1.0, 0.4682], ["N", 0.6667, 0.1667, 0.4682], ["N", 0.8333, 0.5, 0.4682], ["N", 0.0, 0.8333, 0.4682], ["N", 1.0, 0.3333, 0.4682], ["Ga", 0.1667, 0.6667, 0.427], ["Ga", 0.3333, 1.0, 0.427], ["Ga", 0.1667, 0.1667, 0.427], ["Ga", 0.3333, 0.5, 0.427], ["Ga", 0.5, 0.8333, 0.427], ["Ga", 0.5, 0.3333, 0.427], ["Ga", 0.6667, 0.6667, 0.427], ["Ga", 0.8333, 1.0, 0.427], ["Ga", 0.6667, 0.1667, 0.427], ["Ga", 0.8333, 0.5, 0.427], ["Ga", 0.0, 0.8333, 0.427], ["Ga", 1.0, 0.3333, 0.427], ["N", 0.0, 0.5, 0.4135], ["N", 0.1667, 0.8333, 0.4135], ["N", 0.0, 0.0, 0.4135], ["N", 0.1667, 0.3333, 0.4135], ["N", 0.3333, 0.6667, 0.4135], ["N", 0.3333, 0.1667, 0.4135], ["N", 0.5, 0.5, 0.4135], ["N", 0.6667, 0.8333, 0.4135], ["N", 0.5, 0.0, 0.4135], ["N", 0.6667, 0.3333, 0.4135], ["N", 0.8333, 0.6667, 0.4135], ["N", 0.8333, 0.1667, 0.4135], ["Ga", 0.0, 0.5, 0.3723], ["Ga", 0.1667, 0.8333, 0.3723], ["Ga", 0.0, 0.0, 0.3723], ["Ga", 0.1667, 0.3333, 0.3723], ["Ga", 0.3333, 0.6667, 0.3723], ["Ga", 0.3333, 0.1667, 0.3723], ["Ga", 0.5, 0.5, 0.3723], ["Ga", 0.6667, 0.8333, 0.3723], ["Ga", 0.5, 0.0, 0.3723], ["Ga", 0.6667, 0.3333, 0.3723], ["Ga", 0.8333, 0.6667, 0.3723], ["Ga", 0.8333, 0.1667, 0.3723], ["N", 0.1667, 0.6667, 0.3588], ["N", 0.3333, 1.0, 0.3588], ["N", 0.1667, 0.1667, 0.3588], ["N", 0.3333, 0.5, 0.3588], ["N", 0.5, 0.8333, 0.3588], ["N", 0.5, 0.3333, 0.3588], ["N", 0.6667, 0.6667, 0.3588], ["N", 0.8333, 1.0, 0.3588], ["N", 0.6667, 0.1667, 0.3588], ["N", 0.8333, 0.5, 0.3588], ["N", 0.0, 0.8333, 0.3588], ["N", 1.0, 0.3333, 0.3588], ["H", 0.3333, 1.0, 0.3373], ["H", 0.1667, 0.1667, 0.3373], ["H", 0.3333, 0.5, 0.3373], ["H", 0.5, 0.8333, 0.3373], ["H", 0.6667, 0.6667, 0.3373], ["H", 0.6667, 0.1667, 0.3373], ["H", 0.8333, 0.5, 0.3373], ["H", 0.0, 0.8333, 0.3373], ["H", 1.0, 0.3333, 0.3373], ["Ga", 0.0011, 0.505, 0.0015], ["Ga", 0.1667, 0.829, 0.0006], ["Ga", 0.0044, 0.9976, 0.9998], ["Ga", 0.1634, 0.3378, 0.9967], ["Ga", 0.334, 0.6642, 0.002], ["Ga", 0.3348, 0.1673, 0.0008], ["Ga", 0.4931, 0.5001, 0.9975], ["Ga", 0.6653, 0.8306, 0.003], ["Ga", 0.4981, 0.9929, 0.9995], ["Ga", 0.6643, 0.3314, 0.0016], ["Ga", 0.8315, 0.6651, 0.0007], ["Ga", 0.8324, 0.1643, 0.0005], ["N", 0.1684, 0.6669, 0.015], ["N", 0.3346, 0.9996, 0.0136], ["N", 0.166, 0.1702, 0.0118], ["N", 0.3278, 0.4943, 0.0139], ["N", 0.5002, 0.8311, 0.0153], ["N", 0.4985, 0.3359, 0.0127], ["N", 0.6627, 0.6609, 0.0134], ["N", 0.8378, 0.9998, 0.0138], ["N", 0.6639, 0.1628, 0.013], ["N", 0.8301, 0.4992, 0.0146], ["N", 0.9999, 0.8297, 0.0139], ["N", 0.9971, 0.3337, 0.0128], ["Ga", 0.1672, 0.667, 0.0553], ["Ga", 0.3339, 0.9999, 0.0546], ["Ga", 0.1664, 0.1679, 0.0538], ["Ga", 0.3325, 0.4986, 0.0544], ["Ga", 0.4997, 0.8332, 0.0555], ["Ga", 0.4997, 0.3345, 0.0543], ["Ga", 0.6655, 0.6648, 0.0546], ["Ga", 0.8346, 0.0003, 0.0549], ["Ga", 0.6661, 0.1656, 0.0545], ["Ga", 0.8332, 0.5003, 0.0552], ["Ga", 0.0001, 0.8328, 0.0548], ["Ga", 0.0005, 0.3336, 0.0542], ["N", 0.0, 0.5, 0.0682], ["N", 0.1667, 0.8333, 0.0682], ["N", 0.0, 0.0, 0.0682], ["N", 0.1667, 0.3333, 0.0682], ["N", 0.3333, 0.6667, 0.0682], ["N", 0.3333, 0.1667, 0.0682], ["N", 0.5, 0.5, 0.0682], ["N", 0.6667, 0.8333, 0.0682], ["N", 0.5, 0.0, 0.0682], ["N", 0.6667, 0.3333, 0.0682], ["N", 0.8333, 0.6667, 0.0682], ["N", 0.8333, 0.1667, 0.0682], ["Ga", 0.0, 0.5, 0.1094], ["Ga", 0.1667, 0.8333, 0.1094], ["Ga", 0.0, 0.0, 0.1094], ["Ga", 0.1667, 0.3333, 0.1094], ["Ga", 0.3333, 0.6667, 0.1094], ["Ga", 0.3333, 0.1667, 0.1094], ["Ga", 0.5, 0.5, 0.1094], ["Ga", 0.6667, 0.8333, 0.1094], ["Ga", 0.5, 0.0, 0.1094], ["Ga", 0.6667, 0.3333, 0.1094], ["Ga", 0.8333, 0.6667, 0.1094], ["Ga", 0.8333, 0.1667, 0.1094], ["N", 0.1667, 0.6667, 0.1229], ["N", 0.3333, 1.0, 0.1229], ["N", 0.1667, 0.1667, 0.1229], ["N", 0.3333, 0.5, 0.1229], ["N", 0.5, 0.8333, 0.1229], ["N", 0.5, 0.3333, 0.1229], ["N", 0.6667, 0.6667, 0.1229], ["N", 0.8333, 1.0, 0.1229], ["N", 0.6667, 0.1667, 0.1229], ["N", 0.8333, 0.5, 0.1229], ["N", 0.0, 0.8333, 0.1229], ["N", 1.0, 0.3333, 0.1229], ["Ga", 0.1667, 0.6667, 0.1642], ["Ga", 0.3333, 1.0, 0.1642], ["Ga", 0.1667, 0.1667, 0.1642], ["Ga", 0.3333, 0.5, 0.1642], ["Ga", 0.5, 0.8333, 0.1642], ["Ga", 0.5, 0.3333, 0.1642], ["Ga", 0.6667, 0.6667, 0.1642], ["Ga", 0.8333, 1.0, 0.1642], ["Ga", 0.6667, 0.1667, 0.1642], ["Ga", 0.8333, 0.5, 0.1642], ["Ga", 0.0, 0.8333, 0.1642], ["Ga", 1.0, 0.3333, 0.1642], ["N", 0.0, 0.5, 0.1776], ["N", 0.1667, 0.8333, 0.1776], ["N", 0.0, 0.0, 0.1776], ["N", 0.1667, 0.3333, 0.1776], ["N", 0.3333, 0.6667, 0.1776], ["N", 0.3333, 0.1667, 0.1776], ["N", 0.5, 0.5, 0.1776], ["N", 0.6667, 0.8333, 0.1776], ["N", 0.5, 0.0, 0.1776], ["N", 0.6667, 0.3333, 0.1776], ["N", 0.8333, 0.6667, 0.1776], ["N", 0.8333, 0.1667, 0.1776], ["Ga", 0.0, 0.5, 0.2189], ["Ga", 0.1667, 0.8333, 0.2189], ["Ga", 0.0, 0.0, 0.2189], ["Ga", 0.1667, 0.3333, 0.2189], ["Ga", 0.3333, 0.6667, 0.2189], ["Ga", 0.3333, 0.1667, 0.2189], ["Ga", 0.5, 0.5, 0.2189], ["Ga", 0.6667, 0.8333, 0.2189], ["Ga", 0.5, 0.0, 0.2189], ["Ga", 0.6667, 0.3333, 0.2189], ["Ga", 0.8333, 0.6667, 0.2189], ["Ga", 0.8333, 0.1667, 0.2189], ["N", 0.1667, 0.6667, 0.2324], ["N", 0.3333, 1.0, 0.2324], ["N", 0.1667, 0.1667, 0.2324], ["N", 0.3333, 0.5, 0.2324], ["N", 0.5, 0.8333, 0.2324], ["N", 0.5, 0.3333, 0.2324], ["N", 0.6667, 0.6667, 0.2324], ["N", 0.8333, 1.0, 0.2324], ["N", 0.6667, 0.1667, 0.2324], ["N", 0.8333, 0.5, 0.2324], ["N", 0.0, 0.8333, 0.2324], ["N", 1.0, 0.3333, 0.2324], ["H", 0.3333, 1.0, 0.2539], ["H", 0.1667, 0.1667, 0.2539], ["H", 0.3333, 0.5, 0.2539], ["H", 0.5, 0.8333, 0.2539], ["H", 0.6667, 0.6667, 0.2539], ["H", 0.6667, 0.1667, 0.2539], ["H", 0.8333, 0.5, 0.2539], ["H", 0.0, 0.8333, 0.2539], ["H", 1.0, 0.3333, 0.2539], ["O", 0.6975, 0.3353, 0.7762], ["O", 0.8989, 0.384, 0.9232], ["O", 0.9483, 0.5487, 0.738], ["O", 0.01, 0.5185, 0.6312], ["Nb", 0.3536, 0.5485, 0.9316], ["O", 0.4287, 0.7075, 0.7424], ["Nb", 0.0538, 0.1992, 0.6585], ["Ga", 0.8461, 0.8717, 0.6439], ["O", 0.6024, 0.8818, 0.6843], ["O", 0.765, 0.5189, 0.9089], ["O", 0.2772, 0.0914, 0.8602], ["O", 0.7864, 0.1549, 0.6293], ["O", 0.4678, 0.0034, 0.8431], ["O", 0.1701, 0.0804, 0.8086], ["Nb", 0.5137, 0.1639, 0.7698], ["O", 0.7648, 0.0858, 0.8616], ["Ga", 0.3611, 0.5213, 0.7543], ["Nb", 0.8911, 0.4292, 0.7696], ["O", 0.023, 0.7506, 0.6861], ["O", 0.4117, 0.9256, 0.7145], ["O", 0.2685, 0.3178, 0.8468], ["O", 0.3142, 0.0255, 0.6793], ["O", 0.7821, 0.8812, 0.735], ["Ga", 0.167, 0.6626, 0.6466], ["Nb", 0.2639, 0.2463, 0.8848], ["O", 0.8417, 0.4428, 0.6801], ["O", 0.3311, 0.1226, 0.7566], ["Nb", 0.0626, 0.1529, 0.8248], ["Ga", 0.4242, 0.7655, 0.702], ["Nb", 0.5977, 0.6779, 0.8705], ["O", 0.6426, 0.1404, 0.6736], ["O", 0.7181, 0.5714, 0.7121], ["O", 0.4031, 0.5933, 0.6871], ["Ga", 0.7691, 0.966, 0.7035], ["O", 0.1375, 0.8705, 0.7342], ["O", 0.8228, 0.6689, 0.96], ["Nb", 0.0276, 0.2224, 0.7353], ["O", 0.8308, 0.1479, 0.9611], ["O", 0.3141, 0.6356, 0.6297], ["Ga", 0.7959, 0.298, 0.6545], ["Nb", 0.3645, 0.7697, 0.8414], ["O", 0.0193, 0.9636, 0.9609], ["O", 0.3165, 0.9556, 0.9182], ["O", 0.502, 0.3054, 0.6813], ["O", 0.4421, 0.304, 0.8952], ["O", 0.0295, 0.0973, 0.862], ["O", 0.8974, 0.0433, 0.8047], ["O", 0.3555, 0.4671, 0.7891], ["Ga", 0.868, 0.0178, 0.8848], ["O", 0.079, 0.3272, 0.8168], ["O", 0.686, 0.8382, 0.9645], ["O", 0.9579, 0.2818, 0.6691], ["O", 0.3636, 0.1696, 0.6275], ["Nb", 0.2984, 0.0093, 0.8296], ["O", 0.4489, 0.5047, 0.96], ["Ga", 0.3367, 0.8192, 0.942], ["O", 0.6165, 0.0167, 0.9121], ["Nb", 0.8341, 0.9087, 0.773], ["Nb", 0.595, 0.0447, 0.8751], ["O", 0.5214, 0.6284, 0.9074], ["O", 0.4883, 0.483, 0.6297], ["O", 0.192, 0.8422, 0.962], ["Nb", 0.8899, 0.5896, 0.7028], ["O", 0.629, 0.5318, 0.8617], ["O", 0.423, 0.4241, 0.7296], ["O", 0.5668, 0.2407, 0.7284], ["Ga", 0.4979, 0.1113, 0.6978], ["O", 0.2215, 0.8179, 0.844], ["O", 0.1557, 0.0929, 0.9105], ["O", 0.1134, 0.2962, 0.6248], ["O", 0.6727, 0.3421, 0.63], ["O", 0.3323, 0.1542, 0.9617], ["O", 0.7667, 0.8376, 0.8666], ["O", 0.9909, 0.549, 0.9648], ["O", 0.5063, 0.8337, 0.8703], ["O", 0.8107, 0.9334, 0.9196], ["O", 0.1136, 0.2036, 0.702], ["O", 0.2622, 0.3514, 0.6652], ["O", 0.6517, 0.8148, 0.7853], ["Ga", 0.6352, 0.9937, 0.6497], ["O", 0.4692, 0.6365, 0.8402], ["Ga", 0.5612, 0.3976, 0.7147], ["O", 0.2548, 0.3921, 0.9052], ["O", 0.6784, 0.3541, 0.9627], ["Ga", 0.3155, 0.4751, 0.8252], ["Ga", 0.5055, 0.8342, 0.7721], ["O", 0.1898, 0.4234, 0.733], ["Ga", 0.979, 0.2782, 0.9381], ["O", 0.9411, 0.2038, 0.9019], ["Ga", 0.3726, 0.5318, 0.65], ["Ga", 0.6288, 0.3991, 0.8847], ["Ga", 0.2186, 0.8592, 0.7007], ["Ga", 0.8627, 0.3077, 0.8868], ["O", 0.1441, 0.3617, 0.9577], ["O", 0.9869, 0.5268, 0.8004], ["O", 0.3993, 0.7873, 0.8039], ["O", 0.4516, 0.1585, 0.8063], ["Nb", 0.2132, 0.011, 0.9392], ["O", 0.1895, 0.8303, 0.6291], ["O", 0.0385, 0.0868, 0.757], ["O", 0.0088, 0.0278, 0.6294], ["O", 0.9142, 0.4225, 0.858], ["O", 0.5067, 0.9568, 0.9615], ["O", 0.6607, 0.2487, 0.8809], ["Nb", 0.152, 0.9653, 0.7666], ["Ga", 0.3329, 0.0001, 0.6423], ["Ga", 0.6815, 0.983, 0.9447], ["O", 0.3319, 0.6657, 0.9639], ["O", 0.6796, 0.8658, 0.6301], ["Ga", 0.8385, 0.8364, 0.9472], ["O", 0.8522, 0.1426, 0.7203], ["O", 0.3143, 0.6828, 0.9152], ["Nb", 0.8264, 0.4924, 0.9437], ["O", 0.2466, 0.7216, 0.6819], ["O", 0.889, 0.9937, 0.6742], ["O", 0.5479, 0.0182, 0.7675], ["O", 0.8313, 0.7112, 0.632], ["O", 0.222, 0.5701, 0.8405], ["Ga", 0.0371, 0.4608, 0.8315], ["O", 0.9417, 0.8281, 0.7778], ["Ga", 0.2914, 0.4034, 0.7024], ["O", 0.2236, 0.8963, 0.7917], ["O", 0.4798, 0.9756, 0.629], ["O", 0.9514, 0.3057, 0.7639], ["Ga", 0.5117, 0.3353, 0.6442]]}, "structure_after_r2scan": {"lattice_angstrom": [[9.567, 5.524, 0.0], [-9.567, 5.524, 0.0], [0.0, 0.0, 47.462]], "sites_fractional": [["Ga", 0.0007, 0.503, 0.5927], ["Ga", 0.1659, 0.8323, 0.5904], ["Ga", 0.0065, 0.008, 0.5907], ["Ga", 0.1606, 0.3316, 0.5884], ["Ga", 0.3322, 0.6648, 0.5903], ["Ga", 0.3372, 0.1702, 0.5895], ["Ga", 0.5001, 0.5015, 0.5897], ["Ga", 0.6673, 0.8369, 0.5906], ["Ga", 0.5006, 0.9992, 0.59], ["Ga", 0.6702, 0.3356, 0.5917], ["Ga", 0.8334, 0.6723, 0.5942], ["Ga", 0.8319, 0.1677, 0.5914], ["N", 0.1672, 0.6672, 0.5774], ["N", 0.3334, 0.0004, 0.5775], ["N", 0.1719, 0.1696, 0.5765], ["N", 0.3315, 0.4985, 0.5771], ["N", 0.4988, 0.8317, 0.5773], ["N", 0.5044, 0.3367, 0.5774], ["N", 0.6662, 0.6692, 0.5779], ["N", 0.8362, 0.0037, 0.5774], ["N", 0.6648, 0.1677, 0.5773], ["N", 0.8345, 0.5059, 0.5791], ["N", 0.0015, 0.8365, 0.5783], ["N", 0.9941, 0.3357, 0.5769], ["Ga", 0.1662, 0.6662, 0.5365], ["Ga", 0.3332, 0.9997, 0.5363], ["Ga", 0.1671, 0.1664, 0.5358], ["Ga", 0.3333, 0.4999, 0.5361], ["Ga", 0.5, 0.833, 0.5362], ["Ga", 0.5013, 0.3339, 0.5363], ["Ga", 0.6676, 0.6674, 0.5368], ["Ga", 0.8339, 0.001, 0.5365], ["Ga", 0.6667, 0.1673, 0.5365], ["Ga", 0.8338, 0.5014, 0.5375], ["Ga", 0.9996, 0.8332, 0.537], ["Ga", 0.9981, 0.3339, 0.5363], ["N", 0.0, 0.5, 0.523], ["N", 0.1667, 0.8333, 0.523], ["N", 0.0, 0.0, 0.523], ["N", 0.1667, 0.3333, 0.523], ["N", 0.3333, 0.6667, 0.523], ["N", 0.3333, 0.1667, 0.523], ["N", 0.5, 0.5, 0.523], ["N", 0.6667, 0.8333, 0.523], ["N", 0.5, 0.0, 0.523], ["N", 0.6667, 0.3333, 0.523], ["N", 0.8333, 0.6667, 0.523], ["N", 0.8333, 0.1667, 0.523], ["Ga", 0.0, 0.5, 0.4817], ["Ga", 0.1667, 0.8333, 0.4817], ["Ga", 0.0, 0.0, 0.4817], ["Ga", 0.1667, 0.3333, 0.4817], ["Ga", 0.3333, 0.6667, 0.4817], ["Ga", 0.3333, 0.1667, 0.4817], ["Ga", 0.5, 0.5, 0.4817], ["Ga", 0.6667, 0.8333, 0.4817], ["Ga", 0.5, 0.0, 0.4817], ["Ga", 0.6667, 0.3333, 0.4817], ["Ga", 0.8333, 0.6667, 0.4817], ["Ga", 0.8333, 0.1667, 0.4817], ["N", 0.1667, 0.6667, 0.4682], ["N", 0.3333, 1.0, 0.4682], ["N", 0.1667, 0.1667, 0.4682], ["N", 0.3333, 0.5, 0.4682], ["N", 0.5, 0.8333, 0.4682], ["N", 0.5, 0.3333, 0.4682], ["N", 0.6667, 0.6667, 0.4682], ["N", 0.8333, 1.0, 0.4682], ["N", 0.6667, 0.1667, 0.4682], ["N", 0.8333, 0.5, 0.4682], ["N", 0.0, 0.8333, 0.4682], ["N", 1.0, 0.3333, 0.4682], ["Ga", 0.1667, 0.6667, 0.427], ["Ga", 0.3333, 1.0, 0.427], ["Ga", 0.1667, 0.1667, 0.427], ["Ga", 0.3333, 0.5, 0.427], ["Ga", 0.5, 0.8333, 0.427], ["Ga", 0.5, 0.3333, 0.427], ["Ga", 0.6667, 0.6667, 0.427], ["Ga", 0.8333, 1.0, 0.427], ["Ga", 0.6667, 0.1667, 0.427], ["Ga", 0.8333, 0.5, 0.427], ["Ga", 0.0, 0.8333, 0.427], ["Ga", 1.0, 0.3333, 0.427], ["N", 0.0, 0.5, 0.4135], ["N", 0.1667, 0.8333, 0.4135], ["N", 0.0, 0.0, 0.4135], ["N", 0.1667, 0.3333, 0.4135], ["N", 0.3333, 0.6667, 0.4135], ["N", 0.3333, 0.1667, 0.4135], ["N", 0.5, 0.5, 0.4135], ["N", 0.6667, 0.8333, 0.4135], ["N", 0.5, 0.0, 0.4135], ["N", 0.6667, 0.3333, 0.4135], ["N", 0.8333, 0.6667, 0.4135], ["N", 0.8333, 0.1667, 0.4135], ["Ga", 0.0, 0.5, 0.3723], ["Ga", 0.1667, 0.8333, 0.3723], ["Ga", 0.0, 0.0, 0.3723], ["Ga", 0.1667, 0.3333, 0.3723], ["Ga", 0.3333, 0.6667, 0.3723], ["Ga", 0.3333, 0.1667, 0.3723], ["Ga", 0.5, 0.5, 0.3723], ["Ga", 0.6667, 0.8333, 0.3723], ["Ga", 0.5, 0.0, 0.3723], ["Ga", 0.6667, 0.3333, 0.3723], ["Ga", 0.8333, 0.6667, 0.3723], ["Ga", 0.8333, 0.1667, 0.3723], ["N", 0.1667, 0.6667, 0.3588], ["N", 0.3333, 1.0, 0.3588], ["N", 0.1667, 0.1667, 0.3588], ["N", 0.3333, 0.5, 0.3588], ["N", 0.5, 0.8333, 0.3588], ["N", 0.5, 0.3333, 0.3588], ["N", 0.6667, 0.6667, 0.3588], ["N", 0.8333, 1.0, 0.3588], ["N", 0.6667, 0.1667, 0.3588], ["N", 0.8333, 0.5, 0.3588], ["N", 0.0, 0.8333, 0.3588], ["N", 1.0, 0.3333, 0.3588], ["H", 0.3333, 1.0, 0.3373], ["H", 0.1667, 0.1667, 0.3373], ["H", 0.3333, 0.5, 0.3373], ["H", 0.5, 0.8333, 0.3373], ["H", 0.6667, 0.6667, 0.3373], ["H", 0.6667, 0.1667, 0.3373], ["H", 0.8333, 0.5, 0.3373], ["H", 0.0, 0.8333, 0.3373], ["H", 1.0, 0.3333, 0.3373], ["Ga", 0.0018, 0.5049, 0.0015], ["Ga", 0.168, 0.8289, 0.0006], ["Ga", 0.0057, 0.9972, 0.9997], ["Ga", 0.1647, 0.3374, 0.9968], ["Ga", 0.3351, 0.6635, 0.0016], ["Ga", 0.3358, 0.1665, 0.0009], ["Ga", 0.4944, 0.4999, 0.9976], ["Ga", 0.6661, 0.8303, 0.0026], ["Ga", 0.4997, 0.9929, 0.9992], ["Ga", 0.6657, 0.3317, 0.0016], ["Ga", 0.8327, 0.6649, 0.0005], ["Ga", 0.8341, 0.164, 0.0004], ["N", 0.1699, 0.6665, 0.0148], ["N", 0.3362, 0.9993, 0.0136], ["N", 0.1673, 0.1695, 0.0118], ["N", 0.3292, 0.4942, 0.0138], ["N", 0.5013, 0.8309, 0.0151], ["N", 0.4996, 0.3356, 0.0128], ["N", 0.664, 0.6611, 0.0133], ["N", 0.8389, 0.9993, 0.0137], ["N", 0.6655, 0.1629, 0.0129], ["N", 0.8314, 0.4996, 0.0147], ["N", 0.001, 0.8295, 0.0139], ["N", 0.9983, 0.3338, 0.0128], ["Ga", 0.1674, 0.667, 0.0552], ["Ga", 0.3342, 0.9998, 0.0545], ["Ga", 0.1665, 0.1679, 0.0538], ["Ga", 0.3325, 0.4986, 0.0544], ["Ga", 0.4998, 0.8332, 0.0553], ["Ga", 0.4998, 0.3345, 0.0543], ["Ga", 0.6657, 0.6649, 0.0545], ["Ga", 0.8347, 0.0002, 0.0547], ["Ga", 0.6661, 0.1656, 0.0544], ["Ga", 0.8333, 0.5005, 0.0552], ["Ga", 0.0001, 0.8327, 0.0548], ["Ga", 0.0005, 0.3336, 0.0542], ["N", 0.0, 0.5, 0.0682], ["N", 0.1667, 0.8333, 0.0682], ["N", 0.0, 0.0, 0.0682], ["N", 0.1667, 0.3333, 0.0682], ["N", 0.3333, 0.6667, 0.0682], ["N", 0.3333, 0.1667, 0.0682], ["N", 0.5, 0.5, 0.0682], ["N", 0.6667, 0.8333, 0.0682], ["N", 0.5, 0.0, 0.0682], ["N", 0.6667, 0.3333, 0.0682], ["N", 0.8333, 0.6667, 0.0682], ["N", 0.8333, 0.1667, 0.0682], ["Ga", 0.0, 0.5, 0.1094], ["Ga", 0.1667, 0.8333, 0.1094], ["Ga", 0.0, 0.0, 0.1094], ["Ga", 0.1667, 0.3333, 0.1094], ["Ga", 0.3333, 0.6667, 0.1094], ["Ga", 0.3333, 0.1667, 0.1094], ["Ga", 0.5, 0.5, 0.1094], ["Ga", 0.6667, 0.8333, 0.1094], ["Ga", 0.5, 0.0, 0.1094], ["Ga", 0.6667, 0.3333, 0.1094], ["Ga", 0.8333, 0.6667, 0.1094], ["Ga", 0.8333, 0.1667, 0.1094], ["N", 0.1667, 0.6667, 0.1229], ["N", 0.3333, 1.0, 0.1229], ["N", 0.1667, 0.1667, 0.1229], ["N", 0.3333, 0.5, 0.1229], ["N", 0.5, 0.8333, 0.1229], ["N", 0.5, 0.3333, 0.1229], ["N", 0.6667, 0.6667, 0.1229], ["N", 0.8333, 1.0, 0.1229], ["N", 0.6667, 0.1667, 0.1229], ["N", 0.8333, 0.5, 0.1229], ["N", 0.0, 0.8333, 0.1229], ["N", 1.0, 0.3333, 0.1229], ["Ga", 0.1667, 0.6667, 0.1642], ["Ga", 0.3333, 1.0, 0.1642], ["Ga", 0.1667, 0.1667, 0.1642], ["Ga", 0.3333, 0.5, 0.1642], ["Ga", 0.5, 0.8333, 0.1642], ["Ga", 0.5, 0.3333, 0.1642], ["Ga", 0.6667, 0.6667, 0.1642], ["Ga", 0.8333, 1.0, 0.1642], ["Ga", 0.6667, 0.1667, 0.1642], ["Ga", 0.8333, 0.5, 0.1642], ["Ga", 0.0, 0.8333, 0.1642], ["Ga", 1.0, 0.3333, 0.1642], ["N", 0.0, 0.5, 0.1776], ["N", 0.1667, 0.8333, 0.1776], ["N", 0.0, 0.0, 0.1776], ["N", 0.1667, 0.3333, 0.1776], ["N", 0.3333, 0.6667, 0.1776], ["N", 0.3333, 0.1667, 0.1776], ["N", 0.5, 0.5, 0.1776], ["N", 0.6667, 0.8333, 0.1776], ["N", 0.5, 0.0, 0.1776], ["N", 0.6667, 0.3333, 0.1776], ["N", 0.8333, 0.6667, 0.1776], ["N", 0.8333, 0.1667, 0.1776], ["Ga", 0.0, 0.5, 0.2189], ["Ga", 0.1667, 0.8333, 0.2189], ["Ga", 0.0, 0.0, 0.2189], ["Ga", 0.1667, 0.3333, 0.2189], ["Ga", 0.3333, 0.6667, 0.2189], ["Ga", 0.3333, 0.1667, 0.2189], ["Ga", 0.5, 0.5, 0.2189], ["Ga", 0.6667, 0.8333, 0.2189], ["Ga", 0.5, 0.0, 0.2189], ["Ga", 0.6667, 0.3333, 0.2189], ["Ga", 0.8333, 0.6667, 0.2189], ["Ga", 0.8333, 0.1667, 0.2189], ["N", 0.1667, 0.6667, 0.2324], ["N", 0.3333, 1.0, 0.2324], ["N", 0.1667, 0.1667, 0.2324], ["N", 0.3333, 0.5, 0.2324], ["N", 0.5, 0.8333, 0.2324], ["N", 0.5, 0.3333, 0.2324], ["N", 0.6667, 0.6667, 0.2324], ["N", 0.8333, 1.0, 0.2324], ["N", 0.6667, 0.1667, 0.2324], ["N", 0.8333, 0.5, 0.2324], ["N", 0.0, 0.8333, 0.2324], ["N", 1.0, 0.3333, 0.2324], ["H", 0.3333, 1.0, 0.2539], ["H", 0.1667, 0.1667, 0.2539], ["H", 0.3333, 0.5, 0.2539], ["H", 0.5, 0.8333, 0.2539], ["H", 0.6667, 0.6667, 0.2539], ["H", 0.6667, 0.1667, 0.2539], ["H", 0.8333, 0.5, 0.2539], ["H", 0.0, 0.8333, 0.2539], ["H", 1.0, 0.3333, 0.2539], ["O", 0.7158, 0.3195, 0.7727], ["O", 0.8975, 0.3771, 0.9242], ["O", 0.974, 0.5388, 0.7364], ["O", 0.009, 0.5171, 0.6314], ["Nb", 0.3647, 0.5503, 0.931], ["O", 0.4291, 0.6915, 0.7422], ["Nb", 0.0465, 0.1935, 0.6584], ["Ga", 0.8432, 0.8657, 0.6433], ["O", 0.6004, 0.8816, 0.6853], ["O", 0.772, 0.5183, 0.9085], ["O", 0.2891, 0.0902, 0.8595], ["O", 0.791, 0.1544, 0.6295], ["O", 0.4786, 0.9986, 0.8425], ["O", 0.1822, 0.0777, 0.8079], ["Nb", 0.5281, 0.1543, 0.7692], ["O", 0.7788, 0.0855, 0.861], ["Ga", 0.3624, 0.5049, 0.7537], ["Nb", 0.9125, 0.4177, 0.7681], ["O", 0.0327, 0.7446, 0.6852], ["O", 0.4096, 0.9039, 0.717], ["O", 0.2721, 0.3143, 0.8462], ["O", 0.3323, 0.0206, 0.6806], ["O", 0.7936, 0.8721, 0.7334], ["Ga", 0.1661, 0.6612, 0.6468], ["Nb", 0.2743, 0.2455, 0.8841], ["O", 0.8343, 0.436, 0.6806], ["O", 0.3463, 0.1154, 0.7559], ["Nb", 0.0678, 0.1469, 0.8245], ["Ga", 0.426, 0.7489, 0.7023], ["Nb", 0.6087, 0.6803, 0.8706], ["O", 0.6452, 0.1356, 0.6736], ["O", 0.7392, 0.5685, 0.7166], ["O", 0.4253, 0.5919, 0.6858], ["Ga", 0.7697, 0.9615, 0.7041], ["O", 0.1434, 0.8644, 0.734], ["O", 0.8258, 0.6685, 0.9599], ["Nb", 0.0441, 0.2085, 0.7318], ["O", 0.8343, 0.1462, 0.9611], ["O", 0.3112, 0.6335, 0.6295], ["Ga", 0.7981, 0.2947, 0.655], ["Nb", 0.3777, 0.7681, 0.8409], ["O", 0.0232, 0.9622, 0.9609], ["O", 0.3187, 0.9526, 0.9184], ["O", 0.4856, 0.3539, 0.6825], ["O", 0.4536, 0.3034, 0.8935], ["O", 0.0379, 0.0873, 0.8615], ["O", 0.908, 0.0334, 0.8032], ["O", 0.3294, 0.449, 0.7888], ["Ga", 0.8803, 0.0203, 0.8848], ["O", 0.058, 0.3086, 0.8207], ["O", 0.6894, 0.8384, 0.9642], ["O", 0.956, 0.2803, 0.6706], ["O", 0.3651, 0.1684, 0.6288], ["Nb", 0.307, 0.0052, 0.829], ["O", 0.4537, 0.5034, 0.96], ["Ga", 0.3407, 0.8179, 0.9418], ["O", 0.6232, 0.0189, 0.9112], ["Nb", 0.8437, 0.8991, 0.7717], ["Nb", 0.6083, 0.0453, 0.8737], ["O", 0.5349, 0.6327, 0.9076], ["O", 0.4792, 0.4771, 0.6289], ["O", 0.1962, 0.8411, 0.9622], ["Nb", 0.9045, 0.5849, 0.7037], ["O", 0.6391, 0.5342, 0.8612], ["O", 0.4491, 0.4241, 0.7329], ["O", 0.5737, 0.2278, 0.7257], ["Ga", 0.5072, 0.0798, 0.7003], ["O", 0.233, 0.8163, 0.8439], ["O", 0.1649, 0.0944, 0.9101], ["O", 0.1081, 0.2919, 0.6246], ["O", 0.6677, 0.3381, 0.6314], ["O", 0.3351, 0.1517, 0.9619], ["O", 0.7787, 0.8368, 0.8677], ["O", 0.9934, 0.5483, 0.9647], ["O", 0.5221, 0.8329, 0.8696], ["O", 0.8204, 0.9396, 0.9199], ["O", 0.101, 0.1622, 0.6984], ["O", 0.2475, 0.3516, 0.6663], ["O", 0.6597, 0.802, 0.7835], ["Ga", 0.6407, 0.9899, 0.6498], ["O", 0.4786, 0.6348, 0.8397], ["Ga", 0.5822, 0.3943, 0.7162], ["O", 0.2685, 0.3918, 0.905], ["O", 0.681, 0.3549, 0.9629], ["Ga", 0.3257, 0.4748, 0.8256], ["Ga", 0.5127, 0.8223, 0.7711], ["O", 0.2104, 0.4004, 0.7281], ["Ga", 0.9828, 0.2755, 0.9382], ["O", 0.9543, 0.2083, 0.9013], ["Ga", 0.3646, 0.5258, 0.6495], ["Ga", 0.6412, 0.4001, 0.8832], ["Ga", 0.2232, 0.8495, 0.701], ["Ga", 0.8735, 0.3122, 0.8871], ["O", 0.1463, 0.3592, 0.958], ["O", 0.9905, 0.5152, 0.8], ["O", 0.4132, 0.7869, 0.8035], ["O", 0.4678, 0.151, 0.8055], ["Nb", 0.2161, 0.0092, 0.9392], ["O", 0.1938, 0.8314, 0.6297], ["O", 0.0533, 0.0777, 0.7558], ["O", 0.0084, 0.0211, 0.6295], ["O", 0.9371, 0.4446, 0.8614], ["O", 0.5114, 0.9574, 0.9612], ["O", 0.6741, 0.2507, 0.8789], ["Nb", 0.1633, 0.9632, 0.7663], ["Ga", 0.3405, 0.0, 0.6429], ["Ga", 0.6848, 0.9838, 0.9441], ["O", 0.34, 0.6669, 0.9636], ["O", 0.6771, 0.8607, 0.6295], ["Ga", 0.8415, 0.836, 0.947], ["O", 0.8589, 0.1357, 0.7214], ["O", 0.3226, 0.6824, 0.9148], ["Nb", 0.829, 0.491, 0.9436], ["O", 0.2509, 0.7111, 0.682], ["O", 0.8714, 0.9911, 0.6718], ["O", 0.561, 0.0082, 0.7659], ["O", 0.8281, 0.705, 0.6317], ["O", 0.2307, 0.5686, 0.8395], ["Ga", 0.0427, 0.4611, 0.8325], ["O", 0.9524, 0.8215, 0.7775], ["Ga", 0.3428, 0.403, 0.7], ["O", 0.2339, 0.8919, 0.7915], ["O", 0.4853, 0.9755, 0.6292], ["O", 0.9859, 0.3065, 0.7626], ["Ga", 0.5098, 0.3382, 0.6453]]}, "definitions": "The barrier for holes is the channel's valence edge less the insulator's, and that for electrons is the insulator's conduction edge less the channel's. By our own rule, the glass's valence edge passes over one filled level for every 20 anions, which in oxides usually puts it 0.2 to 0.7 eV under the highest, and with nitrogen can put it further. Its conduction edge passes over up to as many empty levels that are spread over fewer than ten atoms.", "run_times": ["r²SCAN and HSE06 on the channel's crystal (4 atoms): 11 s on 16 vCPUs (Intel Xeon).", "melt, quench and vibrations of the glass with PET-MAD, 6 runs (110 atoms): 2,118 to 2,703 s each on 4 vCPUs (AMD EPYC).", "r²SCAN relaxation of the glass in the DFT code, 6 runs (110 atoms): 186 to 774 s each on 16 vCPUs (AMD EPYC, Intel Xeon).", "levels of the glass in the DFT code, once with HSE06 and twice with dielectric-dependent PBE0, 6 runs (110 atoms): 382 to 676 s each on 16 vCPUs (AMD EPYC, Intel Xeon).", "melt and quench of the insulator on the channel with PET-MAD, 10 runs (293 atoms): 808 to 1,729 s each on 16 vCPUs (AMD EPYC, Intel Xeon).", "r²SCAN relaxation of the stack in the DFT code, 10 runs (383 atoms): 372 to 898 s each on 16 vCPUs (AMD EPYC, Intel Xeon)."]}